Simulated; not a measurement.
{"formula": "CsCl3", "space_group": "R-3m", "property": "effective masses", "method": {"name": "r²SCAN+rVV10 without spin–orbit coupling or phonons, as the bare bands' conductivity masses, averaged over each edge's carriers at 300 K", "program": "The DFT code and BoltzTraP2 26.3.1", "known_error": "We have no test on bands as narrow as its holes', whose masses depend strongly on the functional, and whose real carriers often hop as small polarons, while in our tests the electrons' masses of 12 semiconductors were 8% off HSE06's."}, "notes": ["A carrier's mass is the harmonic mean over directions.", "The distance to the next band is the least at one k-point, among the states within 0.1 eV of the edge.", "Coordinates of k are in the reciprocal axes of the conventional cell.", "The remaining notes are on the crystal's structure and ground state.", "DFT overbinds the Cl₃⁻ ion. In our test of the free ion, Cl⁻ and Cl₂ bind by 1.07 eV in CCSD(T), but by 1.50 in r²SCAN and 1.29 in HSE06. So a crystal that holds it can seem more stable than it is, by about that difference for each ion. In our tests on three salts of Br₃⁻ and I₃⁻, which are measured from the solid halogens, r²SCAN and HSE06 differed by under 0.1 eV, against 0.6 to 0.7 for those of F₃⁻.", "The gap of a halide in r²SCAN+rVV10 is typically 25 to 35% too narrow, by our tests."], "structure": {"cell": {"a": 6.096, "c": 11.419}, "sites": [["Cs", "3a", 0, 0, 0], ["Cl", "3b", 0, 0, 0.5], ["Cl", "6c", 0, 0, 0.2986]], "relaxed_in": "r²SCAN+rVV10", "starting_structure": "a calculated one from the Open Quantum Materials Database"}, "values": {"electron_mass_mₑ": 1.2, "electron_masses_by_direction_mₑ": {"in the ab plane": 16, "along c": 0.41}, "electron_density_of_states_mass_mₑ": 5.8, "effective_density_of_conduction_states_at_300_K_per_cm3": 3.5e+20, "conduction_bottom_at": "near k = (0, 0.01, 0.58)", "distance_to_the_next_conduction_band_eV": 3.98, "hole_mass_mₑ": 6.0, "hole_masses_by_direction_mₑ": {"in the ab plane": 7.3, "along c": 4.4}, "hole_density_of_states_mass_mₑ": 11, "effective_density_of_valence_states_at_300_K_per_cm3": 9e+20, "valence_top_at": "zone-boundary point k = (0, 0.5, 1)", "distance_to_the_next_valence_band_eV": 0.0}, "ground_state": {"method": "r²SCAN+rVV10", "program": "dft", "energy_above_hull_meV_per_atom": 0, "magnetic_order": "none"}, "notes_on_the_results": {"notes": ["The remaining notes are on the crystal's structure and ground state.", "The crystal's relaxation began in space group P-1 with 4 atoms in the primitive cell, and ended within 0.03 Å of the higher symmetry of space group R-3m."]}, "run_times": {"this_property": ["r²SCAN+rVV10 single point with band energies, 3 runs (4 atoms, 80 k-points): from 5 s (bands at 1 k-point) to 12 s (bands at 268 k-points) on 4 vCPUs (Intel Xeon), summing to 29 s.", "r²SCAN+rVV10 single point with band energies, 3 runs (4 atoms, 80 k-points): from 4 s (bands at 320 k-points) to 9 s (bands at 310 k-points) on 16 vCPUs (Intel Xeon), summing to 20 s.", "BoltzTraP2, band interpolation and Boltzmann transport (4 atoms, 3 bands, 759 irreducible k-points): 24 s on 4 vCPUs (AMD EPYC).", "Together these used 8.9 vCPU-minutes."]}}